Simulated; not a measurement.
{"fragment": "CH2NCHC(CH2)O", "formula": "C4H5NO", "face": "Cu(111)", "about": "Part of a network of reactions for the thermal atomic layer deposition of Cu on itself. The slab was cut from the crystal at rev-vdW-DF2's lattice (a = 3.608 Å), and is 6.2 Å thick, with its lowest 50% of atoms held. In rev-vdW-DF2's tests of this slab with Cl, CO and an adatom, a finer k-mesh than the energies' moved an energy of adsorption by up to 0.02 eV (1.4%), a wider cell (where the site was the same) by 0.03 eV (2.2%), and more held layers by 0.04 eV (3.0%), where the percentages are of those energies' mean size.", "method": "Plane-wave PAW DFT. rev-vdW-DF2 made the structures and vibrations, from starts that learned potentials proposed, and r²SCAN+rVV10, optB88-vdW and RPBE are single points on those structures. optB88-vdW is close kin to rev-vdW-DF2, so their agreement shows little, and RPBE has no dispersion, so it binds large fragments too weakly. A star marks what is adsorbed. Each fragment is alone in its cell on a clean face, where a film that grows is crowded and rough. Energies are electronic, with no zero-point energy unless they say so. The slab is Cu64, with its lowest 32 atoms held, in a cell of 0.90 nm² by 22.5 Å, with a dipole correction. Its k-mesh is 2×2 shifted for structures and 4×4 shifted for energies, which are extrapolated from a Gaussian smearing of 0.2 eV. Each energy had a search for lower electronic states. rev-vdW-DF2's also tested for a magnet, and the other methods have spin only where it found one. Free molecules and solids were relaxed in rev-vdW-DF2 too, in cells and meshes of their own, and each method has one cutoff for them and the slab. Atoms count as bonded within 1.22 times the sum of their covalent radii plus 0.1 Å, and hollows of different stacking aren't told apart. Wavenumbers are with the slab held still, so by the reduced mass the stretch of a bond to one of its atoms is too low, by up to about half where that atom is much the lighter.", "search": "The learned potential PET-MAD relaxed 112 starts, which were made by docking it at random sites. It then tried 96 changes to the lowest. Another learned potential relaxed 144 more starts. DFT relaxed 5 of the proposed structures.", "known_errors": ["Against 9 binding energies of H, O and small molecules on Ru, Rh and Ir, derived from measurements, the mean absolute error was 0.33 eV (29% of the mean size) in rev-vdW-DF2, 0.49 (43%) in r²SCAN+rVV10, 0.33 (29%) in optB88-vdW and 0.29 (25%) in RPBE. In rev-vdW-DF2, all of them were too strong. RPBE's error is mostly that of NH₃ and two alkanes, which it binds too weakly or not at all. In rev-vdW-DF2, 7 differences between them of over 0.2 eV (0.61 on average) were 25% off, and 100% had the right sign. So rev-vdW-DF2 missed our pass mark (0.2 eV and 25%, with differences under 50% off and 85% right in sign). Trends between faces are barely tested. No measured case had a halogen, a precursor or a large ligand, or was on Mo or a compound.", "A random 75 early fragments were searched again, about three times as hard and from another seed. In rev-vdW-DF2 that found a state over 0.1 eV lower (3% of a mean formation energy) in 6 of them, by at most 0.8 eV. The larger ones among them had had about 50 to 65 starts on PET-MAD, where later ones have 112."], "first_starts_that_became_something_else_on_PET-MAD": {"CH2NCHCH2CO*": 1, "cyclo[C(O)CH(NCH2)CH2]*": 1, "cyclo[C(O)CH2CH2NCH]*": 1}, "formation_energy_eV": {"reaction": "4 CH4(g) + NH3(g) + H2O(g) → CH2NCHC(CH2)O* + 8 H2(g)", "rev-vdW-DF2": 5.87, "r²SCAN+rVV10": 6.12, "optB88-vdW": 5.74, "RPBE": 8.05, "range": "2.31 eV, 36% of their mean size (0.38 eV without RPBE)", "signs": "agree"}, "in_rev-vdW-DF2": {"bonded": "C to 1 Cu (×3); N to 1 Cu; O to 1 Cu", "bonds_to_the_slab_Å": {"C1–Cu(s)": [2.13], "N4–Cu(s)": [2.08], "C5–Cu(s)": [2.16], "C8–Cu(s)": [2.1], "O11–Cu(s)": [1.97]}, "own_bonds_Å": {"C1–N4": 1.37, "N4–C5": 1.36, "C5–C7": 1.47, "C7–C8": 1.44, "C7–O11": 1.29}, "bader_charge_e": -0.87, "bader_charges_e": {"C1": 0.29, "N4": -1.1, "C5": 0.33, "C7": 0.73, "C8": -0.17, "O11": -1.11}, "work_function_eV": {"clean": 5.02, "with_it": 4.57}, "d_band_centre_of_the_bonded_atoms_when_clean_eV": -2.44, "largest_move_of_a_slab_atom_Å": 0.16, "wavenumbers_cm-1": "66 89 114 214 241 250 303 311 380 395 457 607 626 671 696 755 810 855 911 982 1079 1146 1190 1287 1339 1386 1422 1442 2952 2982 3016 3058 3099", "poses_and_their_eV_above_it_on_the_structures_mesh": [["C to 1 Cu (×4); N to 1 Cu; O to 1 Cu", -0.04], ["C to 1 Cu (×3); N to 1 Cu; O to 1 Cu", 0.0], ["N to 1 Cu; C to 1 Cu (×3); O to 1 Cu", 0.01], ["N to 1 Cu; C to 1 Cu (×3); O to 2 Cu", 0.09]], "structure_Å": "C1 0.00 0.00 2.11; H2 0.78 0.74 2.30; H3 0.08 -0.92 2.71; N4 -1.25 0.52 1.88; C5 -2.34 -0.27 2.08; H6 -2.20 -1.23 2.58; C7 -3.69 0.32 2.10; C8 -4.82 -0.55 2.23; H9 -4.64 -1.56 2.60; H10 -5.73 -0.08 2.62; O11 -3.84 1.60 1.95; Cu(s) 0.21 -0.58 0.08; Cu(s) -1.18 1.67 0.14; Cu(s) -2.47 -0.65 -0.04; Cu(s) -5.03 -0.64 0.14; Cu(s) -3.75 1.77 -0.01"}, "run_times": ["a search for a fragment's poses with the learned potential PET-MAD (75 atoms): 657 s on 16 vCPUs (AMD EPYC).", "relaxations with a learned potential, and not DFT (75 atoms): 10 s on one shared H100.", "rev-vdW-DF2 relaxation of a slab, 6 runs (64 to 75 atoms): 33 to 149 s each on 16 vCPUs (AMD EPYC).", "rev-vdW-DF2 single point on a slab, with a search for lower electronic states, 4 runs (64 to 75 atoms): 61 to 531 s each on 16 vCPUs (AMD EPYC, Intel Xeon).", "r²SCAN+rVV10 single point on a slab, with a search for lower electronic states, 2 runs (64 to 75 atoms): 156 to 223 s each on 16 vCPUs (AMD EPYC).", "optB88-vdW single point on a slab, with a search for lower electronic states, 2 runs (64 to 75 atoms): 51 to 118 s each on 16 vCPUs (AMD EPYC, Intel Xeon).", "RPBE single point on a slab, with a search for lower electronic states, 2 runs (64 to 75 atoms): 42 to 118 s each on 16 vCPUs (AMD EPYC, Intel Xeon).", "rev-vdW-DF2 force constants of an adsorbate by finite differences in the DFT code, 2 runs (75 atoms): 476 to 555 s each on 16 vCPUs (AMD EPYC)."]}